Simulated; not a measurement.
{"formula": "La2O3", "space_group": "Ia-3", "property": "relaxed structure and ground state", "method": {"name": "AM05", "program": "VASP 6.6.1", "in_general": "The crystal is relaxed with density functional theory in VASP, a plane-wave PAW code, using AM05, a GGA functional, with spin. DFT starts from a learned potential's guess (PET-MAD or PET-OMat) where that lies near the starting structure, and from the starting structure too where the guess goes far. A few collinear magnetic orders are tried wherever a moment survives, and the relaxation keeps the starting symmetry unless such an order lowers it. All this is at 0 K, for perfectly ordered crystals, without zero-point energy, spin–orbit coupling, a Hubbard U or long-range dispersion forces. VASP gives the energies, forces and stresses, and our own optimiser moves the atoms and the cell, with the stress corrected for the finite cutoff."}, "values": {"volume_Å3_per_atom": 18.01, "density_g_per_cm3": 6.01, "band_gap_eV": 3.6, "least_direct_gap_eV": 3.75, "magnetic_order": "none"}, "structure": {"cell": {"a": 11.295}, "sites": [["La", "8a", 0, 0, 0], ["La", "24d", 0.2793, 0, 0.25], ["O", "48e", 0.1026, 0.1386, 0.6286]], "relaxed_in": "AM05", "starting_structure": "a calculated one from the Materials Project", "before_relaxation": {"space_group": "Ia-3", "cell": {"a": 11.36}, "sites": [["La", "8a", 0, 0, 0], ["La", "24d", 0.2785, 0, 0.25], ["O", "48e", 0.1021, 0.1395, 0.6283]]}}, "measured": ["Measured at an unlisted temperature: a = 11.420 Å (Bommer, Zeitschrift für anorganische und allgemeine Chemie 241, 273, 1939; COD 1537842). Cells that old were often given in kX units, and so may be 0.2% too short. The relaxed volume is 3.2% smaller. Only the cell is compared, since that entry's coordinates are uncertain."], "notes_on_the_results": {"notes": ["Relaxed La₂O₃: space group Ia-3, 40 atoms in the primitive cell, 18.01 Å³ per atom, 6.01 g/cm³", "Neighbours: La1 has 6 O at 2.43 Å [LaO₆ octahedron, angles 78 to 102°]. La2 has 6 O (2 at 2.40, 2 at 2.41 and 2 at 2.47 Å). O has 4 La at 2.40 to 2.47 Å. The shortest La–La distance is 3.77 Å.", "Elemental O couldn't be calculated in AM05, so there is no formation energy.", "Magnetism: no moments survive from a start with parallel spins.", "Band gap (AM05): 3.60 eV, indirect, from H to Γ. The least direct gap is 3.75 eV, at Γ."]}, "run_times": {"this_calculation": ["The learned potential PET-MAD, first guess at the structure, which DFT may not use (40 atoms): 15 s on 4 vCPUs (AMD EPYC).", "VASP, AM05 single point, 2 runs (40 atoms): 2.6 min (2×2×2 k-mesh, spin-polarised, light settings) and 2.8 min (3×3×3 k-mesh) on 32 vCPUs (Intel Xeon).", "The learned potential PET-OMat, finite-difference Hessian to precondition DFT's relaxation (40 atoms): 10 s on 4 vCPUs (Intel Xeon).", "VASP, AM05 relaxation (40 atoms, 2×2×2 k-mesh, 4 steps): 6.7 min on 32 vCPUs (Intel Xeon).", "VASP, AM05 single point with band energies (40 atoms, 3×3×3 k-mesh, bands at 59 k-points): 36 min on 32 vCPUs (Intel Xeon).", "Together these used 26 vCPU-hours."]}}